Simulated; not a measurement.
{"formula": "Cs4NaCr3Br12", "space_group": "Im-3m", "property": "magnetocrystalline anisotropy and orbital moments", "method": {"name": "r²SCAN with spin–orbit coupling, by second variation with a local stand-in for r²SCAN's exchange–correlation kernel in the spins' response", "program": "dft", "known_error": "On 20 ferromagnetic metals in our tests, given their measured structures and orders, it had the measured easy direction for 15 and the anisotropy constant within a factor of two for 10, but another order can reverse its sign."}, "notes": ["The finest k-mesh has 64 points, with 321 empty bands and a smearing of 0.1 eV.", "By its cubic symmetry the crystal has no anisotropy of second order.", "An element's sites are numbered as they come in the structure.", "The remaining notes are on the crystal's structure and ground state.", "r²SCAN+U+rVV10 can choose the wrong magnetic order, or give one to a crystal that really has none."], "caution": "The crystal's structure or ground state is in some doubt; see the notes after the results.", "structure": {"cell": {"a": 10.689}, "sites": [["Cs", "8c", 0.25, 0.25, 0.25], ["Na", "2a", 0, 0, 0], ["Cr", "6b", 0, 0.5, 0.5], ["Br", "12d", 0.25, 0, 0.5], ["Br", "12e", 0.266, 0, 0]], "relaxed_in": "r²SCAN+U+rVV10 (U = 1 eV on Cr)", "starting_structure": "a calculated one from the Alexandria database"}, "values": {"anisotropy_constant_MJ_per_m3": null}, "ground_state": {"method": "r²SCAN+U+rVV10", "program": "dft", "energy_above_hull_meV_per_atom": 5, "magnetic_order": "ferromagnetic"}, "notes_on_the_results": {"notes": ["None of the figures below is given as a value, since it is an oxide or a halide that comes out as a metal, which is often false and then spoils the anisotropy.", "Spin–orbit coupling is added to the collinear state by second variation. In r²SCAN the spin moments within atomic spheres are Cr 3.36 μB. This calculation leaves out the U, so its moments and gap differ from the ground state's. The net spin moment gives μ₀M = 0.21 T.", "Orbital moments within atomic spheres, in second variation, with the spins along a, and positive where parallel to the atom's spin: Cr 0.003; Br1 0.004 μB.", "The remaining notes are on the crystal's structure and ground state.", "The gap depends on the magnetic order: on the k-points of the final runs in r²SCAN+U+rVV10, an order with opposed spins at +16.0 meV per Cr has a gap of about 0.3 eV, where the given order has none.", "The Cr ions lie on a symmetry axis and, by a rough count from the net moment, may have their d level partly filled, and no run started from a Jahn–Teller distortion that alternates from ion to ion. So r²SCAN+U+rVV10 could have missed a gap that needs such a distortion, or an order of the orbitals or charges.", "The crystal comes out as a metal with its U, which suits insulators: a U favours moments, and an order of charges or orbitals that would open a gap can be missed."]}, "run_times": {"this_property": ["r²SCAN single point with force-theorem magnetic anisotropy (20 atoms, 4×4×4 k-mesh, spin-polarised): 1.8 min on 16 vCPUs (Intel Xeon)."]}}